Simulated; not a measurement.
{"formula": "C2H2AgClN2S2", "space_group": "P2_12_12_1", "property": "spin–orbit splittings at the band edges", "method": {"name": "r²SCAN with spin–orbit coupling", "program": "dft", "known_error": "In our tests on 11 semiconductors with no atom heavier than tellurium, r²SCAN's split-off energies were typically 5% under the measured ones (in Carrier and Wei, arXiv:cond-mat/0403409), while its gaps are usually too narrow, and its spin splittings have had only one test against measurement (Sakano et al., arXiv:1205.3005)."}, "notes": ["The bands, and so the gap, were made self-consistent with spin–orbit coupling, with no atom moved.", "Coordinates of k are in the reciprocal axes of the conventional cell.", "The remaining notes are on the crystal's structure and ground state.", "r²SCAN+rVV10 puts Cu's and Ag's filled d levels too high, so such a compound's gap is typically 0.6 to 1.1 eV too narrow, and can close."], "values": {"r²SCAN_gap_without_the_coupling_eV": 2.64, "r²SCAN_gap_with_the_coupling_eV": 2.62, "valence_top_at": "zone-boundary point k = (0, 0, 0.5)", "conduction_bottom_at": "zone-boundary point k = (0.5, 0, 0)", "valence_spin_splitting_meV": 0, "valence_spin_splitting_coefficient_α_eV_Å": "under 0.05", "conduction_spin_splitting_meV": 0}, "structure": {"cell": {"a": 3.854, "b": 8.415, "c": 18.493}, "sites": [["Ag", "4a", 0.035, 0.0306, 0.1881], ["C", "4a", 0.0315, 0.0264, 0.9415], ["C", "4a", 0.2266, 0.3537, 0.6482], ["N", "4a", 0.0465, 0.8799, 0.962], ["N", "4a", 0.099, 0.2855, 0.5887], ["H", "4a", 0.1313, 0.1227, 0.974], ["H", "4a", 0.0963, 0.1645, 0.58], ["S", "4a", 0.0775, 0.74, 0.2181], ["S", "4a", 0.1583, 0.5565, 0.6422], ["Cl", "4a", 0.0245, 0.4129, 0.9048]], "relaxed_in": "r²SCAN+rVV10", "starting_structure": "a measured one from the Crystallography Open Database"}, "ground_state": {"method": "r²SCAN+rVV10", "program": "dft", "energy_above_hull_meV_per_atom": 237, "magnetic_order": "none"}, "notes_on_the_results": {"notes": ["Without the coupling, neither edge is a threefold level that lies clear of the other bands, so no split-off energy is given.", "Spins at the valence edge: the band's two branches lie within 1 meV of each other. Near the zone-boundary point k = (0, 0, 0.5) they have no splitting that is linear in k, or one with a coefficient under 0.05 eV Å. The fit gives about 0.014, which is too small to be resolved here.", "Spins at the conduction edge: the band's two branches lie within 1 meV of each other. At the zone-boundary point k = (0.5, 0, 0) the level is fourfold, or nearly, so no one linear coefficient describes it."]}, "run_times": {"this_property": ["r²SCAN single point (40 atoms, 16 k-points): 20 s on 4 vCPUs (AMD EPYC).", "r²SCAN single point (40 atoms, 60 k-points): 20 s on 16 vCPUs (AMD EPYC).", "r²SCAN single point with band energies, 2 runs (40 atoms, 16 k-points): 11 s (bands at 16 k-points) and 16 s (bands at 30 k-points) on 16 vCPUs (AMD EPYC).", "r²SCAN+SOC single point with band energies (40 atoms, 16 k-points, with a search for the band edges over many further k-points): 2.6 min on 16 vCPUs (AMD EPYC).", "Together these used 56 vCPU-minutes."]}}